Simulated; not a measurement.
{"formula": "YS2Br2", "space_group": "P-1", "property": "effective masses", "method": {"name": "r²SCAN+rVV10 without spin–orbit coupling or phonons, as the bare bands' conductivity masses, averaged over each edge's carriers at 300 K", "program": "The DFT code and BoltzTraP2 26.3.1"}, "notes": ["A carrier's mass is the harmonic mean over directions.", "The distance to the next band is the least at one k-point, among the states within 0.1 eV of the edge.", "A density-of-states mass gives the effective density of states at 300 K, and can lie under the conductivity mass where a band isn't parabolic.", "Values are capped at 50 mₑ. A heavier mass is only rough, and the interpolation's noise can make it far too light.", "Coordinates of k are in the reciprocal axes of the conventional cell.", "The remaining notes are on the crystal's structure and ground state.", "The gap in r²SCAN+rVV10 is typically 20 to 30% too narrow, by our tests."], "caution": "Some of these results are doubtful; see the notes after them.", "values": {"electron_mass_mₑ": 8.1, "electron_masses_by_direction_mₑ": {"along a": 3.7, "at 3° from c": 12, "at 2° from the normal to the ac plane": "over 50"}, "electron_mass_within_layers_mₑ": 6.6, "electron_density_of_states_mass_mₑ": 12, "effective_density_of_conduction_states_at_300_K_per_cm3": 9.9e+20, "conduction_bottom_at": "near k = (−0.09, 0.11, 0.16)", "distance_to_the_next_conduction_band_eV": 1.77, "hole_mass_mₑ": 25, "hole_masses_by_direction_mₑ": {"at 20° from c": 16, "at 18° from [110]": 29, "at 28° from [1−10]": 41}, "hole_mass_within_layers_mₑ": 31, "hole_density_of_states_mass_mₑ": 20, "effective_density_of_valence_states_at_300_K_per_cm3": 2.2e+21, "valence_top_at": "zone-boundary point k = (0, 0.5, −0.5)", "distance_to_the_next_valence_band_eV": 0.42}, "structure": {"cell": {"a": 7.267, "b": 7.616, "c": 7.511, "alpha": 117.7, "beta": 88.95, "gamma": 118.51}, "sites": [["Y", "2i", 0.1656, 0.3327, -0.0017], ["S", "2i", 0.0487, 0.1575, 0.2689], ["S", "2i", 0.2134, 0.9632, 0.9359], ["Br", "2i", 0.1464, 0.7192, 0.2787], ["Br", "2i", 0.4129, 0.3918, 0.7202]], "relaxed_in": "r²SCAN+rVV10", "starting_structure": "a calculated one from the Open Quantum Materials Database"}, "ground_state": {"method": "r²SCAN+rVV10", "program": "dft", "energy_above_hull_meV_per_atom": 57, "magnetic_order": "none"}, "notes_on_the_results": {"notes": ["Electrons, whose edge lies at a point near k = (−0.09, 0.11, 0.16): 3.68 mₑ along a, 11.8 at 3° from c and 84 at 2° from the normal to the ac plane, with a harmonic mean of 8.14. Within the layers the mass runs from 3.68 mₑ along a to 33.7 at 27° from [110], with a harmonic mean of 6.63. Their density-of-states mass, with all bands and valleys, is 11.6 mₑ. At the edge's own wavevector, the next band lies 2.08 eV higher. Among the states within 0.1 eV of the edge, that vertical distance falls to about 1.77 eV."], "on_the_method": {"known_error": "We have no test on bands as narrow as its electrons' and holes', whose masses depend strongly on the functional, and whose real carriers often hop as small polarons."}}, "run_times": {"this_property": ["r²SCAN+rVV10 single point with band energies, 4 runs (10 atoms, 36 k-points): from 6 s to 14 s (both of those: bands at 320 k-points) on 16 vCPUs, summing to 35 s.", "r²SCAN+rVV10 single point with band energies (10 atoms, 36 k-points, bands at 2 k-points): 8 s on 4 vCPUs (Intel Xeon).", "BoltzTraP2, band interpolation and Boltzmann transport (10 atoms, 3 bands, 374 irreducible k-points): 4 s on 4 vCPUs (AMD EPYC).", "Together these used 10 vCPU-minutes."]}}